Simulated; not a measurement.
{"sort": "co-reactant's ligand exchange", "process": "Steps of this sort occur in a co-reactant's half-cycle of atomic layer deposition. These molecules and this surface are one of many combinations that were calculated for comparison, and need not be a working process.", "equation": "O–Si(NMe₂)₃* + H₂O → O–Si(NMe₂)₂(OH)* + HNMe₂", "notation": "A star marks what is bound to the surface. The atoms before a grafted atom count the surface's hydrogens that its ligands have taken, and it may be bonded to more. NMe₂ is dimethylamido.", "surface": "Its Si atom is bonded to one O of the face's own", "molecules": ["Si(NMe₂)₄, tetrakis(dimethylamino)silane", "H₂O, water", "HNMe₂, dimethylamine"], "series": [{"series": "on several surfaces: first Si(NMe₂)₄ binds at X–H and loses NMe₂ as HNMe₂; and in this step H₂O replaces the grafted group's NMe₂ with OH, releasing HNMe₂", "what_changes": "the surface"}, {"what_changes": "the central atom M", "here": "Si"}, {"what_changes": "the ligand L", "here": "NMe₂"}, {"what_changes": "the rest of the precursor", "here": "Si(NMe₂)₄"}, {"what_changes": "the molecule HY", "here": "H₂O"}, {"what_changes": "the helping molecule", "here": "none"}], "method": {"slab": "The slab was cut from the bulk crystal, with two sheets of tetrahedra. Its lowest layers are held at the bulk's places, and their cut bonds are capped with H. Its top was annealed with the learned potential PET-MAD-S 1.6, and r²SCAN+rVV10 then chose among several forms. The cell has r²SCAN+rVV10's own lattice constants. For this record DFT relaxed all but the 40 held atoms of the slab's 139 (Si₃₃C₆H₃₃N₃O₆₄), in a periodic cell of 12.86 by 12.86 Å at 99° (1.63 nm²) that is 25 Å high. Any DFT that went into making the slab beforehand, as for its lattice constants, was done in our DFT code, another plane-wave PAW code.", "dft": "Plane-wave PAW DFT in VASP 6.6.1, with a cutoff of 500 eV, the Γ point alone, Gaussian smearing of 0.01 eV and a dipole correction. Each gas is one molecule in a box, at the same cutoff. The PAW datasets are VASP's C_GW_new, H_GW, N_GW_new, O_GW_new and Si, whose projectors are applied in real space on slabs. Structures were converged on r²SCAN+rVV10's own forces, to 0.03 eV/Å unless a doubt says otherwise, by our optimiser, in which a learned potential only chooses the next point. Each energy is then a single point from a fresh start, with its total moment held at a whole number. Where a closed shell on a slab had orbitals that polarise easily, or a narrow gap, a start with opposed moments was tried too, and a triplet if that won, if the gap was narrow or, in r²SCAN+rVV10, if one atom had filled and empty levels close together. A molecule with a small gap was tried at other total moments. Other methods began from r²SCAN+rVV10's moments, and on a slab kept an open shell's total. The lowest state is given, and that search can miss a lower one. The values in HSE06-D3(BJ), rev-vdW-DF2 and RPBE are such single points on r²SCAN+rVV10's structures, and not those methods' own minima or saddles. RPBE has no dispersion term, so can put a state that dispersion binds, as it does a large adsorbed molecule, far too high. Short launches in RPBE start each run, seed its spins, and print the charges of r²SCAN+rVV10's orbitals, which they then hold still. Their energies and forces, of which VASP can warn, aren't used.", "search": "Paths were searched with the potential PET-MAD (PET-MAD-S 1.6, learned from r²SCAN without spin), with D3(BJ) added. From 8 choices of reacting atoms it relaxed 221 poses with the bonds half made, tried to climb from 32 of them to saddles, and drove the bonds from 20 other starts, and found 42 paths, repeats included. The choices were of these sorts: at the grafted Si, with the molecule's hydrogen going straight to the NMe₂; at the grafted Si, with the molecule's proton passed on by an OH bonded to one Si. A second learned potential made 156 further searches for saddles and relaxed 200 poses of the adsorbed gas. 5 of the lowest paths were then tried in DFT. The record gives one that runs downhill from the gas if there is one, and otherwise the lowest, preferring those without side reactions. Each saddle has a negative curvature in DFT, and was followed down on both sides. A lower path, or another reaction altogether, may exist. Any barrier between the gas and the path's start wasn't searched for in DFT.", "clusters": "A value “on a cluster” is the slab's in HSE06-D3(BJ), plus the named method's less HSE06-D3(BJ)'s on C2H17N3O3Si2, which is cut from each structure around the reacting atoms, with H on its 8 cut bonds. A gas is its own cluster. Those runs are PySCF's, all-electron and scalar-relativistic (X2C), with density fitting and no counterpoise correction. The functionals are in x2c-TZVPPall with added diffuse functions, and the VV10 and rVV10 terms are evaluated on densities that were converged without them. CCSD(T) is on restricted Hartree–Fock orbitals in x2c-TZVPPall, with a frozen core, and without the empty natural orbitals that MP2 and HSE06 hardly fill. MP2 adds those orbitals and the step to x2c-QZVPPall with diffuse functions, without extrapolating. Whatever the cluster leaves out, such as most of a molecule's binding by dispersion, stays the hybrid's. As a test of the cut, the change from r²SCAN+rVV10 to HSE06-D3(BJ) in the barrier differs by 0.03 eV between cluster and slab, or 3% of that value. In six other cases, ωB97M-V's values on a cluster lay a mean 0.07 eV (6%) from its values on the whole slab in our DFT code, mostly binding more, and 0.19 eV (25%) for one adsorption.", "zero_point_terms": "They are harmonic, from the vibrations of 19 atoms at and around the reacting bonds, with all the others held. Each is for r²SCAN+rVV10's own states, and needn't suit a method whose value is between others. DFT's are from central differences of 0.03 Å, which soften the turning of an X–H, so that a free H₂'s or HF's reads up to about 200i cm⁻¹. "}, "known_errors": ["This sort of step missed our check against measurements. Against 4 measured apparent activation energies, of silanes with silica's OH and of water with Al–CH₃, with zero-point terms added, r²SCAN+rVV10 was off by 0.27 eV on average (31% of their mean size), and too low in 2. On the same structures the error was 0.26 eV (30%) in HSE06-D3(BJ), 0.28 eV (33%) in rev-vdW-DF2, 0.48 eV (56%) in RPBE. Of 5 differences over 0.3 eV between those cases, r²SCAN+rVV10 had the right sign in 3, and was off by 0.45 eV (55%) on average. One reference was measured in supercritical CO₂, and one is our slope through two measured rates. No barrier of a metal precursor, or on a nitride, was checked. As a rough test of energies, one molecule's ligand exchanges in r²SCAN+rVV10 released this share of a whole cycle's measured heat, which includes the film's condensation: 72% for Al₂O₃. These checks, and any counts of repeated searches, are from calculations in our DFT code, another code. On our DFT code's structures for 81 cases, VASP's barriers and energies differed from that code's by a mean 0.016 eV in r²SCAN+rVV10 (1.4% of their mean size), by 0.009 eV or less in HSE06-D3(BJ) and RPBE (under 1%), and by 0.031 eV in rev-vdW-DF2 (3%). In the 38 quickest of 64 cases that were repeated whole, r²SCAN+rVV10's values differed by a median 0.013 eV (1%). But three of those searches ended with another path or site, and had values up to fourfold, or 1.5 eV, apart.", "In 97 random steps of this kind, searched with one potential, a second search with twice the tries found a path more than 0.1 eV lower, or one with no barrier, in 16, where barriers averaged 0.9 eV. Three slower ones hadn't ended, and neither search can find a mechanism that wasn't among its routes.", "In our DFT code, a finer k-mesh moved barriers and reaction energies by under 0.01 eV on average (under 1%), and by 0.17 eV at most.", "Energies are electronic ones, extrapolated to no smearing, with no zero-point, thermal or entropy terms and no spin–orbit coupling. They hold for this slab and coverage, and the slab's size wasn't varied for this case."], "reacting_bonds": {"site_and_mechanism": "at the grafted Si, with the molecule's proton passed on by an OH bonded to one Si", "bonds_to_form": ["Si112–O140", "H141–O106", "H109–N123"], "bonds_to_break": ["O140–H141", "O106–H109"], "bonds_free_to_break_or_stay": ["Si112–N123"]}, "outcome": "Two saddles were found on the path.", "values": [{"quantity": "barrier", "definition": "The energy of saddle 1 less that of the adsorbed complex. It's the path's largest rise from a minimum to a later saddle. The path itself starts 0.22 eV above the latter, and no barrier between those two was calculated.", "eV": {"r²SCAN+rVV10": 1.12, "CCSD(T) on a cluster": 1.33, "HSE06-D3(BJ)": 1.31, "rev-vdW-DF2": 1.12, "RPBE": 1.39, "ωB97M-V on a cluster": 1.29}, "agreement": "The slab's 3 methods with dispersion span 0.19 eV, or 17% of r²SCAN+rVV10's value.", "zero_point_term_to_add_eV": {"r²SCAN+rVV10": 0.0}}, {"quantity": "saddle's energy from the gas", "definition": "The energy of saddle 1 less that of the reactants apart. It's negative where the saddle lies below the gas's level.", "eV": {"r²SCAN+rVV10": 0.39, "CCSD(T) on a cluster": 0.66, "HSE06-D3(BJ)": 0.61, "rev-vdW-DF2": 0.45, "RPBE": 1.06, "ωB97M-V on a cluster": 0.62}, "agreement": "The slab's 3 methods with dispersion agree on the sign, and span 0.22 eV, or 56% of r²SCAN+rVV10's value. RPBE, without dispersion, has the same sign as r²SCAN+rVV10.", "zero_point_term_to_add_eV": {"r²SCAN+rVV10": 0.1}}, {"quantity": "reverse barrier", "definition": "The energy of saddle 1 less that of the path's end. It's the largest such rise on the way back from the path's end.", "eV": {"r²SCAN+rVV10": 1.19, "CCSD(T) on a cluster": 1.47, "HSE06-D3(BJ)": 1.43, "rev-vdW-DF2": 1.11, "RPBE": 1.79, "ωB97M-V on a cluster": 1.44}, "agreement": "The slab's 3 methods with dispersion span 0.32 eV, or 27% of r²SCAN+rVV10's value.", "zero_point_term_to_add_eV": {"r²SCAN+rVV10": -0.01}}, {"quantity": "adsorption energy", "definition": "The energy of the adsorbed complex less that of the reactants apart. It's negative where the gas binds, before it reacts. Only places near the reacting sites were searched.", "eV": {"r²SCAN+rVV10": -0.73, "CCSD(T) on a cluster": -0.67, "HSE06-D3(BJ)": -0.7, "rev-vdW-DF2": -0.67, "RPBE": -0.33, "ωB97M-V on a cluster": -0.67}, "agreement": "The slab's 3 methods with dispersion agree on the sign, and span 0.06 eV, or 8% of r²SCAN+rVV10's value. RPBE, without dispersion, has the same sign as r²SCAN+rVV10.", "zero_point_term_to_add_eV": {"r²SCAN+rVV10": 0.1}}, {"quantity": "reaction energy", "definition": "The energy of the products apart less that of the reactants apart. It's negative where the step releases energy. The surface after was relaxed from this path's end, and may not be in its lowest form.", "eV": {"r²SCAN+rVV10": -0.39, "CCSD(T) on a cluster": -0.4, "HSE06-D3(BJ)": -0.4, "rev-vdW-DF2": -0.28, "RPBE": -0.83, "ωB97M-V on a cluster": -0.41}, "agreement": "The slab's 3 methods with dispersion agree on the sign, and span 0.12 eV, or 31% of r²SCAN+rVV10's value. RPBE, without dispersion, has the same sign as r²SCAN+rVV10.", "zero_point_term_to_add_eV": {"r²SCAN+rVV10": 0.08}}, {"quantity": "reaction energy to the lowest product found", "definition": "The same equation's energy, to the lowest product of a separate search over sites and conformers, which a learned potential proposed and DFT relaxed. No path to that product was calculated. This case's series take this value. Its route or site, before it relaxed: at the grafted Si, with the molecule's hydrogen going straight to the NMe₂. In it Si112 is bonded to O98, O140, N114 and N132; O140 is bonded to H142 and Si112.", "eV": {"r²SCAN+rVV10": -0.63, "HSE06-D3(BJ)": -0.58, "rev-vdW-DF2": -0.53, "RPBE": -1.08}, "agreement": "The slab's 3 methods with dispersion agree on the sign, and span 0.10 eV, or 16% of r²SCAN+rVV10's value. RPBE, without dispersion, has the same sign as r²SCAN+rVV10."}, {"quantity": "reaction energy before anything leaves", "definition": "The energy of the path's end less that of the reactants apart.", "eV": {"r²SCAN+rVV10": -0.8, "CCSD(T) on a cluster": -0.81, "HSE06-D3(BJ)": -0.82, "rev-vdW-DF2": -0.66, "RPBE": -0.72, "ωB97M-V on a cluster": -0.82}, "agreement": "The slab's 3 methods with dispersion agree on the sign, and span 0.16 eV, or 20% of r²SCAN+rVV10's value. RPBE, without dispersion, has the same sign as r²SCAN+rVV10.", "zero_point_term_to_add_eV": {"r²SCAN+rVV10": 0.11}}, {"quantity": "desorption energy of what leaves", "definition": "The energy of the products apart less that of the path's end. It includes the surface's relaxation afterwards, and no barrier to it was searched for.", "eV": {"r²SCAN+rVV10": 0.41, "CCSD(T) on a cluster": 0.41, "HSE06-D3(BJ)": 0.42, "rev-vdW-DF2": 0.39, "RPBE": -0.11, "ωB97M-V on a cluster": 0.41}, "agreement": "The slab's 3 methods with dispersion agree on the sign, and span 0.03 eV, or 7% of r²SCAN+rVV10's value. RPBE, without dispersion, has the opposite sign to r²SCAN+rVV10.", "zero_point_term_to_add_eV": {"r²SCAN+rVV10": -0.03}}], "rate_constants": {"about": "log₁₀ of rates in s⁻¹ over one saddle at one site, by harmonic transition-state theory. Each takes its method's energies, and r²SCAN+rVV10's quantum vibrations of the atoms that the zero-point terms cover, with those under 50 cm⁻¹ raised to that. The spread is that of the methods with dispersion. It isn't the whole error, since tunnelling, other paths, anharmonic motion and the other atoms' entropy are left out. None is given where a barrier is too low for the theory, or from a molecule that the method binds by under 3kT. They haven't been checked against measurements, and aren't rates of growth or etching.", "tables": [{"of": "From the gas over saddle 1. It's for a free site and an ideal gas at 1 Torr, and holds while adsorbed molecules mostly desorb again. None is given where they would mostly fill the site.", "rates": [{"celsius": 100, "log10_per_second": {"r²SCAN+rVV10": -4.9, "CCSD(T) on a cluster": -8.6, "HSE06-D3(BJ)": -7.9, "rev-vdW-DF2": -5.7, "RPBE": -14.0, "ωB97M-V on a cluster": -8.1}, "spread_in_decades": 3.7}, {"celsius": 200, "log10_per_second": {"r²SCAN+rVV10": -3.7, "CCSD(T) on a cluster": -6.6, "HSE06-D3(BJ)": -6.1, "rev-vdW-DF2": -4.3, "RPBE": -10.9, "ωB97M-V on a cluster": -6.2}, "spread_in_decades": 2.9}, {"celsius": 300, "log10_per_second": {"r²SCAN+rVV10": -2.9, "CCSD(T) on a cluster": -5.3, "HSE06-D3(BJ)": -4.8, "rev-vdW-DF2": -3.4, "RPBE": -8.8, "ωB97M-V on a cluster": -5.0}, "spread_in_decades": 2.4}, {"celsius": 400, "log10_per_second": {"r²SCAN+rVV10": -2.3, "CCSD(T) on a cluster": -4.4, "HSE06-D3(BJ)": -4.0, "rev-vdW-DF2": -2.8, "RPBE": -7.4, "ωB97M-V on a cluster": -4.1}, "spread_in_decades": 2.1}]}, {"of": "From the adsorbed complex over saddle 1. The molecule can desorb instead, so this doesn't rank gases by how readily they react.", "rates": [{"celsius": 100, "log10_per_second": {"r²SCAN+rVV10": -3.2, "CCSD(T) on a cluster": -5.9, "HSE06-D3(BJ)": -5.7, "rev-vdW-DF2": -3.1, "RPBE": -6.8, "ωB97M-V on a cluster": -5.5}, "spread_in_decades": 2.8}, {"celsius": 200, "log10_per_second": {"r²SCAN+rVV10": -0.1, "CCSD(T) on a cluster": -2.2, "HSE06-D3(BJ)": -2.1, "rev-vdW-DF2": 0.0, "RPBE": -2.9, "ωB97M-V on a cluster": -1.9}, "spread_in_decades": 2.2}, {"celsius": 300, "log10_per_second": {"r²SCAN+rVV10": 2.0, "CCSD(T) on a cluster": 0.2, "HSE06-D3(BJ)": 0.3, "rev-vdW-DF2": 2.0, "RPBE": -0.4, "ωB97M-V on a cluster": 0.4}, "spread_in_decades": 1.8}, {"celsius": 400, "log10_per_second": {"r²SCAN+rVV10": 3.4, "CCSD(T) on a cluster": 1.8, "HSE06-D3(BJ)": 2.0, "rev-vdW-DF2": 3.4, "RPBE": 1.4, "ωB97M-V on a cluster": 2.1}, "spread_in_decades": 1.6}]}, {"of": "Backwards from the path's end over saddle 1. The molecule can desorb instead, so this doesn't rank gases by how readily they react.", "rates": [{"celsius": 100, "log10_per_second": {"r²SCAN+rVV10": -5.1, "CCSD(T) on a cluster": -8.8, "HSE06-D3(BJ)": -8.3, "rev-vdW-DF2": -4.0, "RPBE": null, "ωB97M-V on a cluster": -8.5}, "spread_in_decades": 4.8}, {"celsius": 200, "log10_per_second": {"r²SCAN+rVV10": -1.8, "CCSD(T) on a cluster": -4.7, "HSE06-D3(BJ)": -4.3, "rev-vdW-DF2": -0.9, "RPBE": null, "ωB97M-V on a cluster": -4.5}, "spread_in_decades": 3.8}, {"celsius": 300, "log10_per_second": {"r²SCAN+rVV10": 0.3, "CCSD(T) on a cluster": -2.1, "HSE06-D3(BJ)": -1.8, "rev-vdW-DF2": 1.0, "RPBE": null, "ωB97M-V on a cluster": -1.9}, "spread_in_decades": 3.1}, {"celsius": 400, "log10_per_second": {"r²SCAN+rVV10": 1.8, "CCSD(T) on a cluster": -0.3, "HSE06-D3(BJ)": 0.0, "rev-vdW-DF2": 2.4, "RPBE": null, "ωB97M-V on a cluster": -0.1}, "spread_in_decades": 2.7}]}]}, "notes": ["Where two minima follow each other on the path, the saddle between them wasn't located. They can differ in conformation or in bonding.", "HSE06-D3(BJ)'s exact exchange is on VASP's coarser grid (PRECFOCK = Fast). "], "states": {"about": "All of these are r²SCAN+rVV10's, unless a key names another method. An atom's number is its place in the cell, and a bonded neighbour is any atom within about 1.3 times the sum of the covalent radii, which at a saddle can be a mere contact. Energies count from the surface before the step, with any arriving gas far away. An imaginary wavenumber is from DFT's curvature along a direction that the optimiser's model gave, so its size is roughly a lower limit. Stiff vibrations are the harmonic ones above 1300 cm⁻¹, of the atoms around the reacting bonds alone. A slab's gap and edges are those of the whole thin slab at its k-points, surface states and underside included, so they aren't the material's own. Where a molecule has no bound empty level, its LUMO is a state of its box. The dipole is the whole cell's, and is positive where its positive end is on top. Bader's charges are from VASP's smooth valence density, in basins that critic2 found, and in tests lay up to 0.23 e from those of our DFT code (about 6% of Si's, and 10% of H's). ", "in_order": [{"state": "the surface before the step", "is": "a minimum", "lengths_Å": {"H109–N123": 1.71, "O106–H109": 1.0, "Si112–N123": 1.75}, "bonded_neighbours_Å": {"O106": "H109 1.00, Si82 1.62", "H109": "O106 1.00", "Si112": "O98 1.64, N114 1.70, N132 1.72, N123 1.75", "N123": "C122 1.47, C124 1.47, Si112 1.75"}, "bader_charges_e": {"O106": -1.5, "H109": 0.66, "Si112": 3.12, "N123": -1.52}, "gap_eV": {"r²SCAN+rVV10": 4.49, "HSE06-D3(BJ)": 5.31}, "band_edges_from_the_vacuum_eV": {"r²SCAN+rVV10": {"highest_filled": -5.37, "lowest_empty": -0.88}, "HSE06-D3(BJ)": {"highest_filled": -6.05, "lowest_empty": -0.75}}, "dipole_e_Å": 0.54}, {"state": "the arriving gas", "is": "a molecule of H₂O", "lengths_Å": {"O140–H141": 0.96}, "stiff_vibrations_per_cm": [1629, 3778, 3882], "bonded_neighbours_Å": {"O140": "H141 0.96, H142 0.96", "H141": "O140 0.96"}, "bader_charges_e": {"O140": -1.25, "H141": 0.62}, "homo_lumo_gap_eV": {"r²SCAN+rVV10": 7.19, "HSE06-D3(BJ)": 7.95}}, {"state": "the adsorbed complex", "is": "a minimum off the path, the lowest that was found with the gas whole, which may lie at another site", "energy_eV": -0.73, "lengths_Å": {"O140–H141": 1.0, "H141–O106": 1.65, "O140–H104": 1.76}, "bonded_neighbours_Å": {"H104": "O100 0.98", "O106": "H109 1.01, Si82 1.62", "O140": "H142 0.96, H141 1.00", "H141": "O140 1.00"}, "bader_charges_e": {"H104": 0.69, "O106": -1.5, "O140": -1.33, "H141": 0.69, "sum over the atoms from the gas": 0.01}, "gap_eV": {"r²SCAN+rVV10": 4.52, "HSE06-D3(BJ)": 5.11}, "dipole_e_Å": 0.83}, {"state": "the path's start", "is": "a minimum", "energy_eV": -0.52, "lengths_Å": {"Si112–O140": 3.74, "H141–O106": 1.87, "H109–N123": 1.77, "O140–H141": 0.98, "O106–H109": 0.99, "Si112–N123": 1.74}}, {"state": "saddle 1", "is": "a saddle", "energy_eV": 0.39, "lengths_Å": {"Si112–O140": 2.13, "H141–O106": 1.22, "H109–N123": 1.06, "O140–H141": 1.18, "O106–H109": 1.54, "Si112–N123": 1.92}, "angles_deg": {"H141–O140–Si112": 109, "N123–Si112–O140": 77, "O140–H141–O106": 165, "H109–O106–H141": 70, "O106–H109–N123": 171, "Si112–N123–H109": 103}, "imaginary_wavenumber_per_cm": 232, "bonded_neighbours_Å": {"O106": "H141 1.22, Si82 1.59", "H109": "N123 1.06", "Si112": "O98 1.65, O140 2.13, N114 1.71, N132 1.78, N123 1.92", "N123": "H109 1.06, C122 1.49, C124 1.49, Si112 1.92", "O140": "H142 0.97, H141 1.18, Si112 2.13", "H141": "O140 1.18, O106 1.22"}, "bader_charges_e": {"O106": -1.51, "H109": 0.56, "Si112": 3.11, "N123": -1.39, "O140": -1.37, "H141": 0.65}, "gap_eV": {"r²SCAN+rVV10": 4.41, "HSE06-D3(BJ)": 5.11}, "dipole_e_Å": 0.8}, {"state": "intermediate 1", "is": "a minimum", "energy_eV": -0.12, "lengths_Å": {"Si112–O140": 1.82, "H141–O106": 1.01, "H109–N123": 1.02, "O140–H141": 1.58, "O106–H109": 2.0, "Si112–N123": 2.01}}, {"state": "saddle 2", "is": "a saddle", "energy_eV": 0.03, "lengths_Å": {"Si112–O140": 1.71, "H141–O106": 1.0, "H109–N123": 1.02, "O140–H141": 1.62, "O106–H109": 2.08, "Si112–N123": 2.4}, "angles_deg": {"H141–O140–Si112": 124, "N123–Si112–O140": 72, "O140–H141–O106": 169, "H109–O106–H141": 69, "O106–H109–N123": 147, "Si112–N123–H109": 105}, "bonded_neighbours_Å": {"O106": "H141 1.00, Si82 1.60", "H109": "N123 1.02", "Si112": "O98 1.66, O140 1.71, N132 1.74, N114 1.75", "N123": "H109 1.02, C124 1.46, C122 1.47", "O140": "H142 0.97, Si112 1.71", "H141": "O106 1.00"}, "bader_charges_e": {"O106": -1.54, "H109": 0.46, "Si112": 3.11, "N123": -1.2, "O140": -1.44, "H141": 0.72}, "gap_eV": {"r²SCAN+rVV10": 3.32, "HSE06-D3(BJ)": 4.12}, "dipole_e_Å": 0.31}, {"state": "intermediate 2", "is": "a minimum", "energy_eV": -0.75, "lengths_Å": {"Si112–O140": 1.65, "H141–O106": 0.99, "H109–N123": 1.01, "O140–H141": 1.67, "O106–H109": 2.19, "Si112–N123": 4.94}, "bonded_neighbours_Å": {"O106": "H141 0.99, Si82 1.60", "H109": "N123 1.01", "Si112": "O98 1.64, O140 1.65, N132 1.69, N114 1.70", "N123": "H109 1.01, C124 1.45, C122 1.45", "O140": "H142 0.97, Si112 1.65", "H141": "O106 0.99"}, "bader_charges_e": {"O106": -1.53, "H109": 0.42, "Si112": 3.16, "N123": -1.15, "O140": -1.49, "H141": 0.71}, "gap_eV": {"r²SCAN+rVV10": 3.32, "HSE06-D3(BJ)": 4.2}, "dipole_e_Å": 0.07}, {"state": "the path's end", "is": "a minimum", "energy_eV": -0.8, "lengths_Å": {"Si112–O140": 1.64, "H141–O106": 0.99, "H109–N123": 1.02, "O140–H141": 1.64, "O106–H109": 2.44, "Si112–N123": 4.75}, "bonded_neighbours_Å": {"O106": "H141 0.99, Si82 1.60", "H109": "N123 1.02", "Si112": "O98 1.64, O140 1.64, N132 1.70, N114 1.71", "N123": "H109 1.02, C124 1.45, C122 1.45", "O140": "H142 0.97, Si112 1.64", "H141": "O106 0.99"}, "bader_charges_e": {"O106": -1.53, "H109": 0.41, "Si112": 3.15, "N123": -1.14, "O140": -1.48, "H141": 0.72}, "gap_eV": {"r²SCAN+rVV10": 3.43, "HSE06-D3(BJ)": 4.26}, "dipole_e_Å": 0.11}, {"state": "the surface after the step", "is": "a minimum", "lengths_Å": {"Si112–O140": 1.64, "H141–O106": 0.98, "O140–H141": 1.67}, "stiff_vibrations_per_cm": [3379, 3602], "bonded_neighbours_Å": {"O106": "H141 0.98, Si82 1.60", "Si112": "O98 1.64, O140 1.64, N114 1.71, N132 1.71", "O140": "H142 0.97, Si112 1.64", "H141": "O106 0.98"}, "bader_charges_e": {"O106": -1.52, "Si112": 3.15, "O140": -1.51, "H141": 0.7}, "gap_eV": {"r²SCAN+rVV10": 3.76, "HSE06-D3(BJ)": 4.53}, "band_edges_from_the_vacuum_eV": {"r²SCAN+rVV10": {"highest_filled": -5.02, "lowest_empty": -1.27}, "HSE06-D3(BJ)": {"highest_filled": -5.71, "lowest_empty": -1.18}}, "dipole_e_Å": 0.27}, {"state": "the leaving gas", "is": "a molecule of C₂H₇N", "lengths_Å": {"H109–N123": 1.01}, "bonded_neighbours_Å": {"H109": "N123 1.01", "N123": "H109 1.01, C122 1.45, C124 1.45"}, "bader_charges_e": {"H109": 0.4, "N123": -1.14}, "homo_lumo_gap_eV": {"r²SCAN+rVV10": 5.13, "HSE06-D3(BJ)": 5.61}}]}, "structures": {"about": "Positions in Å of the reacting groups and the atoms that hold them, with the vacuum along +z. The slab is periodic in its plane, so two bonded atoms may be printed a cell apart. The minima and saddles are r²SCAN+rVV10's.", "the path's start": "Si82 3.38 2.75 12.83; O98 3.44 -1.32 13.85; O106 3.04 2.21 14.31; H109 3.49 1.45 14.76; Si112 3.69 -1.25 15.47; N114 2.16 -1.57 16.20; C122 3.75 0.82 17.29; N123 4.18 0.34 15.97; C124 5.47 0.96 15.64; H125 3.64 1.91 17.26; H126 4.49 0.58 18.06; H127 2.79 0.40 17.58; H128 5.71 0.81 14.59; H129 6.30 0.58 16.24; H130 5.39 2.04 15.81; N132 4.91 -2.41 15.85; O140 0.90 1.20 15.85; H141 1.62 1.70 15.43; H142 1.27 0.32 16.01", "saddle 1": "Si82 3.39 2.82 12.81; O98 3.50 -1.44 13.86; O106 3.14 2.19 14.25; H109 3.77 1.25 15.30; Si112 3.41 -1.12 15.47; N114 2.17 -1.89 16.37; C122 3.27 1.06 17.25; N123 4.05 0.59 16.08; C124 5.49 0.98 16.23; H125 3.45 2.13 17.39; H126 3.58 0.52 18.15; H127 2.21 0.88 17.08; H128 6.12 0.40 15.56; H129 5.82 0.85 17.25; H130 5.56 2.04 15.97; N132 4.87 -2.01 15.94; O140 1.90 0.23 14.81; H141 2.41 1.22 14.42; H142 1.55 -0.19 14.01", "saddle 2": "Si82 3.45 2.79 12.85; O98 3.34 -1.50 13.90; O106 3.34 2.21 14.34; H109 4.20 0.94 15.74; Si112 2.57 -1.36 15.37; N114 1.01 -2.14 15.44; C122 3.36 0.80 17.58; N123 4.05 0.21 16.43; C124 5.36 -0.30 16.84; H125 4.00 1.53 18.10; H126 3.11 0.01 18.29; H127 2.45 1.29 17.25; H128 5.89 -0.71 15.98; H129 5.22 -1.09 17.58; H130 5.97 0.49 17.29; N132 3.46 -2.53 16.31; O140 1.91 0.21 15.20; H141 2.72 1.47 14.57; H142 1.08 0.19 14.70", "the path's end": "Si82 3.48 2.76 12.85; O98 3.37 -1.55 13.86; O106 3.43 2.23 14.36; H109 5.50 1.52 15.44; Si112 2.52 -1.20 15.21; N114 1.22 -2.31 15.26; C122 5.40 3.06 16.73; N123 6.02 1.83 16.25; C124 7.41 2.04 15.89; H125 5.48 3.90 16.01; H126 5.88 3.37 17.66; H127 4.34 2.89 16.93; H128 7.84 1.10 15.52; H129 7.97 2.34 16.79; H130 7.56 2.82 15.13; N132 3.69 -1.12 16.44; O140 1.85 0.31 15.19; H141 2.82 1.52 14.67; H142 1.00 0.49 14.77"}, "run_times": ["search for the lowest product with the learned potential PET-MAD and D3(BJ), 2 runs (142 to 149 atoms): 879 to 1,517 s each on 16 vCPUs (AMD EPYC).", "first guesses at the step's saddles with the learned potential PET-MAD and D3(BJ), 2 runs (142 to 149 atoms): 769 to 945 s each on 16 vCPUs (AMD EPYC).", "relaxations with a learned potential, and not DFT, 3 runs (132 to 142 atoms): 38 to 67 s each on one shared H100.", "checks of the proposed structures with the learned potential PET-MAD and D3(BJ), 3 runs (142 to 149 atoms): 109 to 450 s each on 8 vCPUs (AMD EPYC).", "search for the step's paths with the learned potential PET-MAD and D3(BJ) (142 atoms): 7,130 s on 16 vCPUs (AMD EPYC).", "searches for saddles and their ends with a learned potential, and not DFT, 3 runs (142 atoms): 17 to 415 s each on one shared H100.", "single points of a molecule or a capped cluster in HSE06-D3(BJ), ωB97M-V, r²SCAN+rVV10, in a triple-zeta basis, in PySCF, 9 runs (3 to 27 atoms): 15 to 248 s each on 8 vCPUs (AMD EPYC, Intel Xeon).", "CCSD(T) of a molecule or a capped cluster in a triple-zeta basis, with MP2 in a quadruple-zeta one, in PySCF, 7 runs (17 to 27 atoms): 210 to 3,892 s each on 16 vCPUs (AMD EPYC, Intel Xeon).", "CCSD(T) of a molecule or a capped cluster in a triple-zeta basis, with MP2 in a quadruple-zeta one, in PySCF, 2 runs (3 to 10 atoms): 9 to 22 s each on 8 vCPUs (AMD EPYC)."]}